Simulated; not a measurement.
{"formula": "CaNi2RuO6", "space_group": "R3", "property": "relaxed structure and formation energy", "method": {"name": "r²SCAN+U (U = 2.4 eV on Ni)", "program": "dft", "known_error": "On oxides and halides with a U in our tests, it missed measured formation enthalpies by 0.03 eV per atom and volumes by 1% on average. Its competing phases and elements may have used any of our builds. Put on one zero, their energies agreed within 0.13 meV per atom in nine of ten, but about one magnetic run in fifty ended in another state."}, "notes": ["A learned potential took the relaxation's first steps, and DFT finished it. No distortion of lower symmetry was looked for, except any that an order of spins or orbitals brings, so the crystal may be unstable against one.", "The hull is built from a list of measured and predicted phases of these elements, in the same method. Most of those were relaxed by a learned potential and then loosely by DFT, which in a few left the potential's cell as it was.", "The energies of the metals with a U, and of O₂, F₂ and Cl₂, each have a shift that is fitted to measured formation enthalpies.", "A label such as Ni1 counts that element's sites, in the structure's order.", "The formation energy is relative to fcc Ca, Ni's fitted energy, hcp Ru and O₂'s fitted energy.", "Our list of phases has no other structure of this formula, so none was compared.", "Its gap is called direct or indirect in the zone of the magnetic cell, which is twice as large as the crystal's primitive cell and folds its bands.", "The calculation leaves out spin–orbit coupling, which is strong on Ru, and can change or remove the moments, and with them the order and any gap.", "r²SCAN+U can choose the wrong magnetic order, or give one to a crystal that really has none."], "caution": "Some of these results are doubtful; see the notes after them.", "values": {"formation_energy_eV_per_atom": -1.568, "energy_above_hull_meV_per_atom": 77, "band_gap_eV": 0.53, "gap_is_direct": false, "least_direct_gap_eV": 0.59, "density_g_per_cm3": 5.41, "volume_Å3_per_atom": 10.89, "magnetic_order": "antiferromagnetic", "kind_of_order_is_decided_in_this_method": false, "net_moment_μB_per_formula_unit": 0.0, "dimensions_of_bonding": 3, "is_polar": true, "nearest_neighbours_Å": {"Ni–O": 1.94, "Ru–O": 1.95, "Ca–O": 2.23}, "neighbours": {"Ca": "6 O (3 at 2.23 and 3 at 2.42 Å) [CaO₆ octahedron, angles 73 to 109°; 3 more O at 3.18 Å]", "Ni1": "6 O (3 at 1.94 and 3 at 2.04 Å) [NiO₆ octahedron, angles 80 to 96°]", "Ni2": "6 O (3 at 2.02 and 3 at 2.15 Å) [NiO₆ octahedron, angles 73 to 99°]", "Ru": "6 O (3 at 1.95 and 3 at 1.96 Å) [RuO₆ octahedron, angles 82 to 100°]", "O1": "1 Ru at 1.96 Å, 2 Ni at 2.02 and 2.04 Å and 1 Ca at 2.42 Å", "O2": "2 Ni at 1.94 and 2.15 Å, 1 Ru at 1.95 Å and 1 Ca at 2.23 Å"}, "shortest_distances_of_other_pairs_Å": {"Ni–Ru": 2.83, "Ca–Ni": 2.93, "Ca–Ru": 3.62, "Ni–Ni": 3.68}, "lowest_mixture_of_other_formulas": [{"formula": "Ni7O8", "space_group": "Fm-3m", "share_of_atoms": 0.429, "formation_energy_eV_per_atom": -1.166, "structure_is_from": "our own calculations"}, {"formula": "Ca2Ru2O7", "space_group": "Ima2", "share_of_atoms": 0.314, "formation_energy_eV_per_atom": -2.077, "structure_is_by_analogy": true}, {"formula": "CaRuO4", "space_group": "Pbcn", "share_of_atoms": 0.257, "formation_energy_eV_per_atom": -1.915, "structure_is_from": "OQMD"}], "energy_above_that_mixture_meV_per_atom": 77}, "structure": {"cell": {"a": 5.164, "c": 14.145}, "sites": [["Ca", "3a", 0, 0, 0], ["Ni", "3a", 0, 0, 0.2073], ["Ni", "3a", 0, 0, 0.7217], ["Ru", "3a", 0, 0, 0.5218], ["O", "9b", 0.0046, 0.3258, 0.124], ["O", "9b", 0.0808, 0.7261, 0.2784]], "relaxed_in": "r²SCAN+U (U = 2.4 eV on Ni)", "before_relaxation": {"source": "a calculated one from the Alexandria database", "space_group": "R3", "cell": {"a": 5.276, "c": 14.293}, "sites": [["Ca", "3a", 0, 0, 0], ["Ni", "3a", 0, 0, 0.2091], ["Ni", "3a", 0, 0, 0.7157], ["Ru", "3a", 0, 0, 0.5177], ["O", "9b", 0.0145, 0.3391, 0.12], ["O", "9b", 0.0771, 0.7115, 0.2759]]}}, "notes_on_the_results": {"notes": ["Through its 6 O, Ca shares a face with 1 Ni, edges with 3 Ni, and corners with 3 Ni and 6 Ru. Through its 6 O, Ni1 shares a face with 1 Ca, edges with 3 Ru, and corners with 3 Ca and 6 Ni (Ni–O–Ni 130 to 148°). Through its 6 O, Ni2 shares a face with 1 Ru, edges with 3 Ca, and corners with 6 Ni (Ni–O–Ni 130 to 148°) and 3 Ru. Through its 6 O, Ru shares a face with 1 Ni, edges with 3 Ni, and corners with 6 Ca and 3 Ni.", "The magnetic order is in doubt, since the runs that ranked the orders may have filled the orbitals differently.", "In its magnetic order, a distortion strains the crystal by up to 1.7% and shifts atoms by up to 0.08 Å, which is averaged out in the structure that is given. Before that averaging, Ni1 has 6 O at 1.88 to 2.16 Å; Ni2 has 6 O at 2.00 to 2.19 Å; Ru has 6 O at 1.93 to 1.98 Å.", "Occupations of the d shells' natural orbitals, out of 1 for each spin, with U = 2.4 eV on Ni: Ni1, majority 1.00 × 3, 0.99, 0.73 and minority 1.00, 0.99 × 2, 0.27, 0.22; Ni2, majority 1.00, 0.99 × 2, 0.98, 0.97 and minority 0.99 × 3, 0.18, 0.16.", "The electrons with a U may settle in several states, and this is the lowest that a search found in this cell.", "The crystal has moments on Ru, which has no U, and in our tests on such compounds the gap in r²SCAN+U was typically a third of HSE06's."]}, "run_times": {"relaxation_and_ground_state": ["The learned potential PET-OMat, first guess at the structure, which DFT may not use (10 atoms): 8 s on 4 vCPUs (AMD EPYC).", "r²SCAN+U single point, 12 runs: from 10 s (10 atoms, 196 k-points, light settings) to 30 s (20 atoms, 24 k-points, spin-polarised, light settings) on 4 vCPUs (AMD EPYC), summing to 3.8 min.", "r²SCAN+U single point, 19 runs (spin-polarised): from 8 s (20 atoms, 98 k-points, light settings) to 83 s (20 atoms, 400 k-points) on 16 vCPUs (AMD EPYC), summing to 8.0 min.", "r²SCAN+U search for the lowest filling of the orbitals, 3 runs (spin-polarised, light settings): from 44 s (10 atoms, 3×3×3 k-mesh) to 55 s (10 atoms, 25 k-points) on 4 vCPUs (AMD EPYC), summing to 2.4 min.", "r²SCAN+U relaxation, 5 runs (spin-polarised): from 19 s (10 atoms, 7×7×7 k-mesh, 6 steps) to 2.5 min (20 atoms, 196 k-points, 16 steps) on 16 vCPUs (AMD EPYC), summing to 6.6 min.", "r²SCAN+U single point with band energies, 2 runs (20 atoms, 400 k-points, spin-polarised): 1.7 min (bands at 52 k-points) and 2.5 min (bands at 305 k-points) on 16 vCPUs (AMD EPYC).", "Together these used 5.4 vCPU-hours."]}}